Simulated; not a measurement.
{"formula": "MgZnO2", "space_group": "P3m1", "property": "point defect", "of": {"defect": "Li on Mg's site"}, "method": {"name": "HSE06 supercell at one k-point, with the atoms held where r²SCAN left them after a search in PBEsol, and corrected for its size", "program": "VASP 6.6.1, with our DFT code for the band gap and the permittivities, and pydefect 0.10.1 for the correction", "known_error": "Only two deep acceptors' levels were checked, which were 0.06 and 0.13 eV deeper than measured; it binds localised holes less deeply than our study in r²SCAN, by up to 2 eV in the widest gaps."}, "notes": ["Charges from +1 to −1 were calculated, in a supercell of 72 atoms whose images lie 9.8 Å apart. There, at one mean-value k-point, away from Γ, VASP relaxed eight defect structures with PBEsol, and then, with r²SCAN, the best at each charge that the defect held. A relaxation stops, often at its first step in the second functional, once it is predicted to gain under 4 meV more in the first or 8 meV in the second, and that gain is counted. One that runs out of steps may have up to 50 meV left. The size correction (after Kumagai and Oba) uses a static permittivity of 7.0 to 7.5 by axis.", "Only the nearest neighbours are listed, so longer bonds may be left out.", "The remaining notes are on the crystal's structure and ground state.", "The gap of an oxide of Zn, Cd, In or tetravalent Sn in r²SCAN is often half the real one."], "caution": "Some of these results are doubtful; see the notes after them.", "values": {"host_band_gap_eV": 3.54, "stable_charges": [0, -1], "further_charges_may_be_stable": true, "transition_levels": [{"charges": "0/-1", "above_valence_band_eV": null, "below_conduction_band_eV": null}]}, "structure": {"cell": {"a": 3.261, "c": 5.128}, "sites": [["Mg", "1a", 0, 0, 0], ["Zn", "1b", "1/3", "2/3", 0.4939], ["O", "1a", 0, 0, 0.6131], ["O", "1b", "1/3", "2/3", 0.1078]], "relaxed_in": "r²SCAN", "starting_structure": "a calculated one from the Materials Project"}, "ground_state": {"method": "r²SCAN", "program": "our DFT code", "energy_above_hull_meV_per_atom": 53, "magnetic_order": "none"}, "notes_on_the_results": {"notes": ["VASP then ran HSE06 on two of the defect's structures and on the perfect cell, with the atoms held. Those are the states that were stable in r²SCAN or might become so, and the hybrid hasn't tested any other charge. The valence-band top is the perfect cell's highest level, moved by r²SCAN's step from its k-point to the true top, and the gap of 3.5 eV is HSE06's by our DFT code.", "As the Fermi level rises through the gap, the defect's charge goes from 0 to −1. (0/−1) isn't settled: at a charge of 0, the study in r²SCAN, with self-interaction taken out, traps its hole, and the hybrid binds it less than that study does, and by under 0.6 eV if at all, on a structure from that study. It isn't known whether the defect can turn positive.", "Counting from the valence-band top, the study from r²SCAN's energies, in the same gap, has (0/−1) at 0.96 eV. That study's energy at a charge of 0 isn't plain r²SCAN's, whose self-interaction tends to spread a carrier. The trapped hole's energy is taken from its orbital, as calculated in the same structure without that carrier.", "At a charge of −1, it has 4 O at 1.97 to 2.01 Å, where Mg had 4 O at 1.97 Å.", "With self-interaction taken out, the study in r²SCAN traps a hole 0.96 eV from the valence-band top, at a charge of 0. Methods can differ by half an eV or more on such a carrier, even on one structure.", "These further numbers aren't settled. A state at a charge of 0 isn't counted, since a carrier is bound less than in r²SCAN with its self-interaction taken out. If it is counted, then by HSE06's own states, at 0 and −1, (0/−1) lies 0.55 eV above the valence-band top.", "No starting structure put a second hole into the first one's distortion, so a state with two may lie lower than any here, which would deepen its level or add one.", "HSE06 often makes so wide a gap too narrow, by a few tenths of an eV or, in the widest, by over 2 eV, so levels may lie further from one edge or both than is given, and one just inside the true gap may be missed.", "Another form of this crystal is 3 meV per atom lower, so this one may be unstable to a distortion that this supercell can't hold."]}, "run_times": {"this_property": ["Our DFT code, r²SCAN single point (4 atoms, 240 k-points): 5 s on 4 vCPUs (AMD EPYC).", "Our DFT code, HSE06 single point (4 atoms, 240 k-points): 8 s on 16 vCPUs (AMD EPYC).", "Our DFT code, r²SCAN single point with band energies (4 atoms, 450 k-points, bands at 4 k-points): 6 s on 4 vCPUs (AMD EPYC).", "Our DFT code, r²SCAN DFPT Γ-point phonons, permittivity and Born charges with their ground state (4 atoms, 384 k-points, further k-points of its own for the field's response): 30 s on 4 vCPUs (Intel Xeon Platinum 8488C).", "pydefect, finite-size charge corrections, 12 runs: 2 to 3 s each on 4 vCPUs, summing to 27 s.", "Its runs, timed or not, include those on the perfect crystal, and the semilocal search for the defect's structures."]}}